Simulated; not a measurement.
{"material": "amorphous SiO₂/largely crystalline HfO₂ with an oxide layer of 50% Dy and 50% Ra, at 3.6×10¹⁴ cations/cm²", "family": "thinner and thicker dipole layers between amorphous silica and largely crystalline hafnia", "design": {"dopant": "Ra", "codopant": "Dy", "share": 50, "cations": 4}, "added_cations_1e14_per_cm2": {"Dy": 1.81, "Ra": 1.81}, "method": "Learned potentials made this structure. NEP89 quenched the two films, and PET-MAD relaxed them, and then, with every mass set to 25 u, melted the middle of the stack at 5000 K, held it at 3200 K for 4.5 ps, cooled it to 1400 K in 9 ps and then to 100 K, and relaxed it. r²SCAN in our DFT code at 500 eV (PAW, Γ point, dipole correction) then relaxed it for up to 12 steps, towards 0.12 eV/Å. Atoms tagged 0 stayed where the potentials put them, and those tagged 2 moved as one body. The undoped stacks' and crystalline oxides' values were calculated beforehand in our DFT code, with the same PAW files. A threshold shift is the vacuum step of a blank, which is the same stack with a layer of HfO₂, less this stack's. The learned potential is poor for open 4f shells, so it melted Y in place of Dy, and only the DFT relaxation tells the two apart. There Dy is trivalent, with its 4f electrons held in the core, so their levels are left out of the gap. The blank's layer has as many cations as this one. What HSE06 adds to the blank is taken from a blank with eight. No cell was tested for whether bonds still join the silica to the hafnia.", "check_against_measurements": "At this dose the method failed its check. With La, Al and Y, mean shifts from the blank were 0.165 V off, where predicting no shift gives 0.166, though the three came out in the measured order. From the stack with no layer, which wasn't the check's zero, they were 0.05 V off. The measured values were interpolated or scaled from other doses, and the other elements and quantities are unchecked at this one. Measured with Dy alone, in other stacks: about −0.25 V from a 1 nm cap, of which an unknown share reached the interface (Van Elshocht et al., Journal of Vacuum Science and Technology B 27, 209, 2009). No measured shift was compared for Ra.", "limits": "There is no silicon channel, gate metal or fixed charge, and the layer was put at the interface by hand. The potentials have no explicit long-range electrostatics. PET-MAD's energies favour large dipoles more than r²SCAN's do, so it probably exaggerates differences between layers. The slab's free faces can set its gap. The melt's height is fixed by an assumed volume for each oxide, which the added thickness mostly repeats.", "note": "This is one small glass. Its step scatters from glass to glass by 0.6 to 1.2 V, depending on the layer, so only the mean of many is a prediction. A state's shares are as our DFT code divides it among the atoms, and another division would give other shares.", "caution": "Some of these results are doubtful; see the notes after them.", "zero_of_the_shifts": "The blank only adds HfO₂ to HfO₂, which should shift nothing, yet its vacuum step lies 0.21 ± 0.05 V from that of the stack with no layer, for an unknown cause. So the zero of these shifts is unsure by about that much, and those from the blank were mostly more negative than the measured ones.", "threshold_shift_of_all_cells_V": {"mean": -0.518, "standard_error": 0.079, "cells": 128, "mean_from_the_stack_with_no_layer": -0.305}, "r2SCAN": {"vacuum_step_hafnia_less_silica_eV": -2.096, "slab_gap_eV": 4.18, "highest_filled_state_shares": {"O": 0.96, "Si": 0.03, "Hf": 0.0, "Dy": 0.01, "Ra": 0.0}, "lowest_empty_state_shares": {"O": 0.41, "Si": 0.0, "Hf": 0.58, "Dy": 0.0, "Ra": 0.01}, "threshold_shift_V": 0.565, "largest_force_left_eV_per_angstrom": 0.641, "dopants": {"Dy": {"effective_coordination_number": 4.02, "oxygen_bond_angstrom": 2.183, "share_of_its_oxygens_on_Si": 0.62, "share_of_its_oxygens_on_Hf": 0.5}, "Ra": {"effective_coordination_number": 5.11, "oxygen_bond_angstrom": 2.819, "share_of_its_oxygens_on_Si": 0.42, "share_of_its_oxygens_on_Hf": 0.92}}, "Si_O_Si_bridges": 41, "oxygens_on_one_Si": 14, "O_O_bonds": 0}, "structure_from_the_learned_potentials": {"cell_angstrom": [10.5, 10.5, 28.0], "elements": "O O O O O O Si O Si Si Si O O O O O Si Si Si O O O O O O Si Si Si O O O Si O O O O Si O O O O Si O O O O Si Si O O Si Si O O Si O O O O O Si Si Si Si O O O Si O O O Si O O Hf O O Hf Hf Hf O O O Hf O O O O Hf O O O Hf O O Hf O O O O Hf O Hf O O Hf O O O O O O Hf Hf Hf O Hf Hf O O O Hf Hf O Hf O O O Hf O Hf O O O O O O O O Hf Hf O O Hf Dy O O Ra O O Dy O Ra", "tags": "010001100100101110101101100111011110100001101111011100001100000110101010222211121121122122122121222111221222211122111111122211121211212121222211111111111", "positions_angstrom": [[2.609, 7.785, 8.23], [1.461, 8.045, 10.492], [5.663, 5.964, 8.446], [4.306, 8.141, 6.281], [8.296, 1.01, 6.118], [9.404, 6.347, 11.786], [0.918, 4.139, 13.2], [8.242, 5.737, 7.442], [5.286, 4.387, 8.38], [3.952, 5.959, 17.966], [10.488, 8.053, 6.395], [6.395, 3.799, 7.371], [2.704, 1.531, 11.878], [2.153, 3.563, 5.661], [5.314, 3.868, 9.931], [9.599, 9.629, 10.357], [3.432, 5.738, 12.074], [8.825, 5.439, 5.955], [1.266, 7.331, 9.015], [3.838, 4.085, 7.718], [3.834, 1.417, 9.361], [3.498, 6.401, 10.587], [0.274, 1.742, 5.951], [7.402, 4.628, 11.318], [6.493, 8.467, 11.694], [6.728, 1.001, 6.448], [0.624, 3.317, 6.196], [5.393, 9.61, 11.608], [7.923, 6.657, 9.72], [1.687, 4.541, 17.027], [6.477, 1.127, 8.076], [5.24, 0.565, 9.072], [2.173, 4.768, 12.416], [9.558, 1.726, 10.505], [5.78, 2.804, 12.393], [6.797, 8.0, 7.465], [0.678, 4.225, 9.27], [1.538, 8.068, 5.877], [9.853, 0.628, 8.146], [2.889, 5.972, 6.206], [6.051, 10.086, 6.024], [2.942, 7.853, 11.133], [1.345, 0.574, 9.821], [4.785, 4.361, 5.301], [5.102, 10.269, 13.035], [1.721, 3.175, 10.007], [2.449, 1.689, 10.247], [10.211, 0.435, 9.702], [9.567, 6.902, 5.657], [9.664, 4.462, 9.864], [9.634, 1.96, 12.081], [8.656, 5.461, 10.681], [9.976, 4.324, 5.626], [4.895, 9.647, 8.346], [7.15, 6.618, 8.259], [6.222, 2.207, 5.464], [5.873, 0.249, 10.52], [1.255, 5.739, 9.233], [7.487, 4.775, 5.192], [0.604, 3.731, 7.75], [3.409, 4.463, 6.184], [5.507, 8.925, 7.027], [6.265, 3.812, 5.75], [5.876, 4.079, 11.469], [3.906, 9.101, 11.046], [0.049, 7.833, 8.047], [1.538, 2.983, 14.223], [2.859, 7.511, 6.646], [10.49, 2.371, 18.334], [9.984, 9.557, 6.046], [4.9, 5.154, 12.35], [9.77, 0.587, 6.539], [8.961, 3.6, 20.794], [1.968, 8.851, 20.801], [7.211, 10.265, 21.279], [3.711, 1.205, 22.808], [0.221, 4.724, 19.249], [3.755, 0.922, 17.093], [1.86, 3.42, 18.633], [5.463, 2.352, 22.382], [9.054, 10.215, 17.108], [0.182, 0.921, 12.832], [3.717, 8.896, 22.759], [9.298, 0.334, 14.393], [2.153, 9.91, 17.168], [1.964, 6.129, 20.991], [7.214, 6.456, 22.803], [7.498, 7.9, 17.952], [7.213, 5.014, 21.278], [1.964, 3.601, 20.796], [8.346, 1.553, 12.988], [5.466, 3.598, 20.795], [3.712, 10.264, 21.282], [5.445, 10.027, 17.102], [8.963, 8.849, 20.797], [8.972, 3.782, 18.691], [0.214, 6.455, 22.805], [5.462, 0.877, 20.993], [7.213, 1.206, 22.804], [9.149, 4.519, 16.79], [2.101, 1.129, 13.736], [3.675, 1.086, 15.029], [8.962, 2.352, 22.379], [3.714, 3.647, 22.753], [5.138, 6.987, 18.337], [1.965, 7.6, 22.383], [1.964, 0.879, 20.993], [0.212, 1.207, 22.806], [3.715, 6.454, 22.804], [1.977, 2.004, 16.966], [0.333, 10.121, 19.114], [3.557, 4.894, 19.16], [0.213, 10.266, 21.282], [3.714, 5.014, 21.277], [9.08, 8.844, 18.641], [0.129, 7.818, 17.978], [0.297, 3.694, 15.948], [5.535, 3.406, 18.494], [7.148, 4.767, 19.075], [2.75, 7.006, 17.653], [9.907, 1.879, 15.772], [5.464, 7.601, 22.379], [1.963, 2.352, 22.381], [0.212, 8.897, 22.757], [5.636, 8.83, 18.716], [3.768, 9.734, 19.124], [7.441, 2.36, 18.372], [8.963, 0.876, 20.991], [1.914, 8.606, 18.648], [5.462, 8.849, 20.794], [7.135, 0.724, 17.215], [7.232, 10.139, 19.135], [5.464, 6.126, 20.989], [0.854, 10.444, 15.032], [7.211, 8.898, 22.754], [5.522, 2.082, 16.83], [7.213, 3.649, 22.755], [7.426, 0.642, 15.256], [0.21, 3.648, 22.752], [0.213, 5.016, 21.278], [8.964, 7.601, 22.382], [8.964, 6.128, 20.991], [3.778, 2.306, 18.693], [0.444, 0.658, 17.16], [8.599, 8.357, 11.69], [0.251, 5.054, 14.376], [10.244, 3.46, 12.34], [0.878, 7.675, 14.913], [9.198, 8.926, 13.85], [2.909, 7.222, 12.727], [5.808, 1.448, 13.963], [4.852, 4.848, 17.095], [7.112, 6.15, 16.221]]}, "structure_after_r2SCAN": {"cell_angstrom": [10.5, 10.5, 28.0], "elements": "O O O O O O Si O Si Si Si O O O O O Si Si Si O O O O O O Si Si Si O O O Si O O O O Si O O O O Si O O O O Si Si O O Si Si O O Si O O O O O Si Si Si Si O O O Si O O O Si O O Hf O O Hf Hf Hf O O O Hf O O O O Hf O O O Hf O O Hf O O O O Hf O Hf O O Hf O O O O O O Hf Hf Hf O Hf Hf O O O Hf Hf O Hf O O O Hf O Hf O O O O O O O O Hf Hf O O Hf Dy O O Ra O O Dy O Ra", "tags": "010001100100101110101101100111011110100001101111011100001100000110101010222211121121122122122121222111221222211122111111122211121211212121222211111111111", "positions_angstrom": [[2.609, 7.785, 8.23], [1.522, 8.016, 10.488], [5.663, 5.964, 8.446], [4.306, 8.141, 6.281], [8.296, 1.01, 6.118], [9.316, 6.446, 11.817], [1.38, 4.108, 13.026], [8.242, 5.737, 7.442], [5.286, 4.387, 8.38], [4.653, 6.169, 17.68], [10.488, 8.053, 6.395], [6.395, 3.799, 7.371], [2.974, 1.644, 11.634], [2.153, 3.563, 5.661], [5.367, 3.818, 9.913], [9.73, 9.684, 10.386], [3.683, 5.77, 11.87], [8.825, 5.439, 5.955], [1.272, 7.335, 9.004], [3.838, 4.085, 7.718], [3.878, 1.486, 9.131], [3.709, 6.497, 10.415], [0.274, 1.742, 5.951], [7.529, 4.566, 11.225], [6.548, 8.845, 12.076], [6.728, 1.001, 6.448], [0.624, 3.317, 6.196], [5.316, 9.777, 11.63], [7.908, 6.704, 9.714], [2.369, 4.741, 16.762], [6.477, 1.127, 8.076], [5.237, 0.589, 9.019], [2.484, 4.718, 12.039], [9.829, 1.802, 10.452], [5.974, 2.805, 12.4], [6.797, 8.0, 7.465], [0.724, 4.256, 9.248], [1.538, 8.068, 5.877], [9.853, 0.628, 8.146], [2.889, 5.972, 6.206], [6.051, 10.086, 6.024], [3.037, 7.855, 11.036], [1.482, 0.572, 9.683], [4.785, 4.361, 5.301], [4.698, 10.536, 12.963], [1.787, 3.201, 9.906], [2.546, 1.743, 10.075], [10.345, 0.458, 9.662], [9.567, 6.902, 5.657], [9.748, 4.566, 9.88], [10.025, 1.983, 12.023], [8.693, 5.538, 10.661], [9.976, 4.324, 5.626], [4.895, 9.647, 8.346], [7.15, 6.618, 8.259], [6.222, 2.207, 5.464], [5.824, 0.338, 10.501], [1.341, 5.749, 9.199], [7.487, 4.775, 5.192], [0.604, 3.731, 7.75], [3.409, 4.463, 6.184], [5.507, 8.925, 7.027], [6.265, 3.812, 5.75], [6.021, 4.037, 11.408], [3.946, 9.137, 10.976], [0.049, 7.833, 8.047], [2.101, 2.994, 14.008], [2.859, 7.511, 6.646], [11.141, 2.615, 18.073], [9.984, 9.557, 6.046], [5.132, 5.204, 12.21], [9.77, 0.587, 6.539], [9.679, 3.802, 20.547], [2.686, 9.053, 20.554], [7.93, 10.467, 21.032], [4.43, 1.407, 22.561], [0.93, 4.956, 19.007], [4.423, 1.139, 16.953], [2.538, 3.66, 18.391], [6.181, 2.554, 22.135], [9.725, 10.374, 16.872], [0.64, 0.973, 12.717], [4.435, 9.098, 22.512], [9.85, 0.356, 14.298], [2.862, 10.103, 16.944], [2.682, 6.331, 20.744], [7.932, 6.658, 22.556], [8.188, 8.095, 17.718], [7.931, 5.217, 21.031], [2.682, 3.804, 20.55], [8.754, 1.508, 12.908], [6.184, 3.8, 20.548], [4.431, 10.466, 21.035], [6.109, 10.249, 16.914], [9.681, 9.051, 20.55], [9.658, 4.024, 18.435], [0.933, 6.658, 22.558], [6.18, 1.08, 20.746], [7.932, 1.408, 22.557], [9.834, 4.724, 16.551], [2.743, 1.096, 13.517], [4.244, 1.381, 14.97], [9.68, 2.555, 22.132], [4.433, 3.849, 22.506], [5.807, 7.203, 18.101], [2.684, 7.802, 22.136], [2.682, 1.081, 20.746], [0.931, 1.409, 22.559], [4.433, 6.656, 22.557], [2.614, 2.192, 16.834], [1.037, 10.317, 18.874], [4.271, 5.133, 18.901], [0.931, 10.468, 21.035], [4.432, 5.217, 21.03], [9.768, 9.014, 18.399], [0.843, 8.026, 17.744], [0.958, 3.789, 15.761], [6.24, 3.654, 18.23], [7.842, 5.003, 18.839], [3.451, 7.218, 17.339], [10.489, 2.002, 15.595], [6.182, 7.803, 22.132], [2.682, 2.554, 22.134], [0.931, 9.099, 22.51], [6.357, 9.015, 18.472], [4.465, 9.954, 18.906], [8.132, 2.603, 18.152], [9.681, 1.078, 20.744], [2.642, 8.819, 18.411], [6.18, 9.052, 20.547], [7.817, 0.938, 17.031], [7.947, 10.346, 18.903], [6.182, 6.329, 20.742], [1.458, 10.52, 14.872], [7.929, 9.1, 22.507], [6.215, 2.284, 16.612], [7.932, 3.851, 22.508], [7.954, 0.679, 15.1], [0.928, 3.85, 22.505], [0.931, 5.218, 21.032], [9.682, 7.803, 22.135], [9.682, 6.33, 20.744], [4.482, 2.567, 18.479], [1.118, 0.819, 16.924], [8.706, 8.51, 11.792], [0.881, 5.128, 14.197], [10.575, 3.492, 12.319], [1.622, 7.634, 15.017], [9.574, 8.97, 13.796], [3.132, 7.193, 12.608], [6.24, 1.398, 13.891], [5.549, 5.074, 16.804], [7.83, 6.355, 15.858]]}, "notes_on_the_results": {"known_limit": "Where our DFT code holds a lanthanide's 4f shell in the core, it uses pslibrary's PAW files with an added f projector. That projector was set by agreement with VASP, so a repeat in VASP isn't wholly independent. "}, "run_times": ["melt and quench of 2 cells with the learned potential PET-MAD, 64 runs (153 atoms): 2,595 to 5,361 s each on 4 vCPUs (AMD EPYC, Intel Xeon).", "r²SCAN relaxation in our DFT code, 128 runs (153 atoms): 208 to 2,687 s each on 16 vCPUs (AMD EPYC, Intel Xeon).", "HSE06 single point in our DFT code, 4 runs (153 atoms): 413 to 945 s each on 16 vCPUs (AMD EPYC, Intel Xeon)."]}